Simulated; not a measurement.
{"formula": "In2VCl2F2", "space_group": "C2/m", "property": "band gap", "method": {"name": "HSE06, without phonons or spin–orbit coupling", "program": "dft", "known_error": "In our tests on 44 magnetic insulators of 3d metals, HSE06 missed the measured gap, mostly an edge of absorption, by 0.7 eV on average, and was usually too wide."}, "notes": ["Whether the gap is direct is judged in the zone of the magnetic cell, which is twice as large as the crystal's primitive cell and folds its bands.", "HSE06 can hold up moments and open a false gap in a compound that is really a metal, as many with one d electron or a mixed valence are.", "HSE06 with spin–orbit coupling isn't set up here for magnets.", "Spin–orbit coupling, which is left out, may change this gap.", "The remaining notes are on the crystal's structure and ground state.", "r²SCAN+U+rVV10 can choose the wrong magnetic order, or give one to a crystal that really has none."], "values": {"band_gap_eV": 1.93, "gap_type": "indirect", "least_direct_gap_eV": 2.02, "band_gap_with_spin_orbit_eV": null, "sizes_of_the_largest_moments_within_atomic_spheres_μB": {"V": 2.21}}, "structure": {"cell": {"a": 12.476, "b": 3.534, "c": 8.093, "beta": 123.74}, "sites": [["In", "4i", 0.1664, 0, 0.7277], ["V", "2a", 0, 0, 0], ["Cl", "4i", 0.4228, 0, 0.7413], ["F", "4i", 0.1801, 0, 0.0421]], "relaxed_in": "r²SCAN+U+rVV10 (U = 1 eV on V)", "starting_structure": "a calculated one from the Alexandria database"}, "ground_state": {"method": "r²SCAN+U+rVV10", "program": "dft", "energy_above_hull_meV_per_atom": 47, "band_gap_eV": 1.3, "magnetic_order": "antiferromagnetic"}, "run_times": {"this_property": ["HSE06 single point with band energies (14 atoms, 36 k-points, bands at 10 k-points, spin-polarised): 29 s on 16 vCPUs (AMD EPYC)."]}}